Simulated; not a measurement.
{"formula": "Sr2Pt4InSn3", "space_group": "P-4m2", "property": "Bader charges", "method": {"name": "r²SCAN, with Bader's analysis of the density", "program": "our DFT code", "known_error": "In our tests on over 100 crystals, our DFT code's and VASP's mean charges of an element differed by 0.01 e in the median, and by about 0.3 e at most, in perchlorates, where our DFT code's match a calculation with all the electrons."}, "notes": ["Sites are numbered by element in the order of the structure's list, and are given only where an element's atoms differ by 0.05 e or more.", "A Bader charge is not an oxidation state: in a salt it's usually smaller, and in an alloy it also counts how the atoms share the space.", "Our own script averages the atoms' charges, and gives any maximum of the density on a bond between two like atoms of a non-metal or metalloid to those atoms.", "Electrons between the atoms, as in an electride, count as an atom's unless the density has a maximum there.", "The values leave out spin–orbit coupling."], "values": {"mean_charges_e": {"Sr": 1.46, "Pt": -1.26, "In": 0.54, "Sn": 0.53}, "charges_of_unlike_sites_e": {"Pt1": -1.07, "Pt2": -1.07, "Pt3": -1.45, "Sn1": 0.43, "Sn2": 0.57}, "mean_basin_volumes_Å3": {"Sr": 19.2, "Pt": 27.5, "In": 20.1, "Sn": 21.2}}, "structure": {"cell": {"a": 4.648, "c": 10.736}, "sites": [["Sr", "2g", 0, 0.5, 0.2431], ["Pt", "1a", 0, 0, 0], ["Pt", "1b", 0.5, 0.5, 0], ["Pt", "2g", 0, 0.5, 0.6312], ["In", "1c", 0.5, 0.5, 0.5], ["Sn", "1d", 0, 0, 0.5], ["Sn", "2g", 0, 0.5, 0.8766]], "relaxed_in": "r²SCAN", "starting_structure": "a calculated one from the Alexandria database"}, "ground_state": {"method": "r²SCAN", "program": "our DFT code", "energy_above_hull_meV_per_atom": 7, "magnetic_order": "none"}, "run_times": {"this_property": ["Our DFT code, r²SCAN single point with Bader charges (10 atoms, 384 k-points): 44 s on 4 vCPUs (AMD EPYC)."]}}